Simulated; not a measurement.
{"formula": "LaN", "space_group": "Fm-3m", "property": "vacancy", "of": {"defect": "La vacancy", "charge": 0}, "method": {"name": "r²SCAN supercell, relaxed in a fixed cell", "program": "dft", "known_error": "In 25 pure metals the vacancy's energy was 0.3 eV from the measured one on average and up to 1.1 eV off, and five vacancies other than O's in compounds with a gap were 0.2 to 1.1 eV too low; no alloy or metallic compound was checked, and of magnetic compounds only two oxides, whose O vacancies were 0.3 and 0.9 eV too high."}, "notes": ["Only the neutral defect was calculated, though in a crystal with a gap a charged one may cost less.", "The remaining notes are on the crystal's structure and ground state.", "A real form can lie above another if it is made at high pressure or temperature. DFT can also misrank two forms, as r²SCAN puts rutile above anatase, and hcp Co above bcc."], "caution": "The crystal's structure or ground state is in some doubt; see the notes after the results.", "structure": {"cell": {"a": 5.305}, "sites": [["La", "4a", 0, 0, 0], ["N", "4b", 0.5, 0.5, 0.5]], "relaxed_in": "r²SCAN", "starting_structure": "a measured one from the Crystallography Open Database"}, "values": {"formation_energy_with_its_atom_put_in_its_element_eV": null, "element_as": null, "change_of_net_moment_muB": null}, "ground_state": {"method": "r²SCAN", "program": "dft", "energy_above_hull_meV_per_atom": 12, "magnetic_order": "none"}, "notes_on_the_results": {"notes": ["Its energy isn't settled. The crystal itself has a lower form, into which the defect lets it relax. With the atom put back, the supercell of 64 atoms relaxes to 8 meV per atom under the crystal, or 0.52 eV in all. There N has moved furthest, by 0.11 Å, and to within 0.1 Å the space group is Imm2. The electrons or holes that it frees crowd the bands of so small a supercell, which can make its energy far too high. In a supercell of 64 atoms that repeats every 10.6 Å, the calculation gave 6.03 eV for the vacancy, against double hcp La (space group P6_3/mmc). That is after 1.56 eV was taken off, by an estimate, for electrons or holes that crowd the bands. The vacancy is set against the supercell relaxed without it, which lies 0.52 eV under the undistorted crystal. A lone vacancy's energy in this crystal may be very different, so nothing here counts as a value. A learned potential (PET-OMat) finds the crystal itself ready to distort, as DFT does, so DFT started from the undistorted crystal. There was no general search for other minima, and one may be lower. Two further starting structures for DFT had a new bond between two of the vacancy's anions, or one anion moved into the empty site. One of the first kind gave the lowest form. Its lead over the other forms may include the crystal's own gain.", "The remaining notes are on the crystal's structure and ground state.", "The crystal lies 12 meV per atom above another structure of this formula, one from our own calculations in space group I4mm.", "In r²SCAN, a gap as narrow as this crystal's is often half the real one, or less."]}, "run_times": {"this_property": ["The learned potential PET-OMat, relaxations of a supercell with a vacancy (63 atoms, 1 defect position): 20 s on 16 vCPUs (AMD EPYC).", "r²SCAN relaxation in a fixed cell, 7 runs (3×3×3 k-mesh): from 13 s (63 atoms, 6 steps) to 9.4 min (63 atoms, 15 steps) on 16 vCPUs, summing to 25 min.", "r²SCAN single point, 11 runs: from 32 s (63 atoms, 3×3×3 k-mesh, spin-polarised) to 2.3 min (63 atoms, 32 k-points) on 16 vCPUs, summing to 15 min.", "r²SCAN single point (2 atoms, 864 k-points): 6 s on 4 vCPUs (Intel Xeon).", "Together these used 11 vCPU-hours.", "Its runs, timed or not, include those on the perfect crystal, but not any shared ones behind its element's energy."]}}